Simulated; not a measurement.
{"title": "H* + H* → H₂(g), at neighbouring atoms of two dimers in one row (Si–H and Si–H) on H-covered Si₀.₂₅Ge₀.₇₅(001)-2×1, strained to the lattice of Si (−3.0%)", "sort": "recombinative desorption", "process": "epitaxy on Si₀.₂₅Ge₀.₇₅ from the vapour, or its doping, pretreatment or contamination", "equation": "H* + H* → H₂(g)", "surface": "H-covered Si₀.₂₅Ge₀.₇₅(001)-2×1, strained to the lattice of Si (−3.0%): rows of dimers, eight to a cell. Each dangling bond bears H. The site is neighbouring atoms of two dimers in one row (Si and Si), which each bear H. In the equation, * marks a group on the surface.", "series": [{"series": "recombinative desorption, as the crystal changes (reaction: H* + H* → H₂(g); face: (001)-2×1; cover of the other sites: H; strain: that of growth on Si; at neighbouring atoms of two dimers in one row (Si–H and Si–H))", "what_changes": "the crystal", "here": "Si₀.₂₅Ge₀.₇₅"}, {"series": "recombinative desorption, as the strain changes (reaction: H* + H* → H₂(g); crystal: Si₀.₂₅Ge₀.₇₅; face: (001)-2×1; cover of the other sites: H; at neighbouring atoms of two dimers in one row (Si–H and Si–H))", "what_changes": "the strain", "here": "that of growth on Si"}, {"series": "recombinative desorption, as the site changes (reaction: H* + H* → H₂(g); crystal: Si₀.₂₅Ge₀.₇₅; face: (001)-2×1; cover of the other sites: H; strain: that of growth on Si)", "what_changes": "the site", "here": "at neighbouring atoms of two dimers in one row (Si–H and Si–H)"}, {"series": "recombinative desorption, as the cover of the other sites changes (reaction: H* + H* → H₂(g); crystal: Si₀.₂₅Ge₀.₇₅; face: (001)-2×1; strain: that of growth on Si; at neighbouring atoms of two dimers in one row (Si–H and Si–H))", "what_changes": "the cover of the other sites", "here": "H"}, {"series": "recombinative desorption, as the reaction changes (crystal: Si₀.₂₅Ge₀.₇₅; face: (001)-2×1; cover of the other sites: H; site: neighbouring atoms of two dimers in one row; strain: that of growth on Si)", "what_changes": "the reaction", "here": "H* + H* → H₂(g), at neighbouring atoms of two dimers in one row (Si–H and Si–H)"}], "method": {"slab": "The slab has 7 atomic layers, and was built, before its strain, at the weighted mean of the r²SCAN+rVV10 lattice constants of Si and Ge. Its atoms are in one fixed random arrangement, apart from the site's, and other arrangements would give other values. Its lowest two layers are held, as is the underside's ending of H. The top's reconstruction and cover were chosen, and weren't tested against others. For this record DFT relaxed all but the 64 held atoms of the slab's 160 (Ge₈₄Si₂₈H₄₈), in a periodic cell of 15.37 by 15.37 Å at 90° (2.36 nm²) that is 25 Å high. Any DFT that went into making the slab beforehand, as for its lattice constants, was done in our DFT code, another plane-wave PAW code.", "dft": "Plane-wave PAW DFT in VASP 6.6.1, with a cutoff of 500 eV, the single k-point (0.25, 0.25), Gaussian smearing of 0.02 eV and a dipole correction. Each gas is one molecule in a box, at the same cutoff. The PAW datasets are VASP's Ge_d, H_GW and Si, whose projectors are applied in real space on slabs. Structures were converged on r²SCAN+rVV10's own forces, to 0.03 eV/Å unless a doubt says otherwise, by our optimiser, in which a learned potential only chooses the next point. Each energy is then a single point from a fresh start, with its total moment held at a whole number. Where a closed shell on a slab had orbitals that polarise easily, or a narrow gap, a start with opposed moments was tried too, and a triplet if that won, if the gap was narrow or, in r²SCAN+rVV10, if one atom had filled and empty levels close together. A molecule with a small gap was tried at other total moments. Other methods began from r²SCAN+rVV10's moments, and on a slab kept an open shell's total. The lowest state is given, and that search can miss a lower one. The values in HSE06-D3(BJ), rev-vdW-DF2 and RPBE are such single points on r²SCAN+rVV10's structures, and not those methods' own minima or saddles. RPBE has no dispersion term, so can put a state that dispersion binds, as it does a large adsorbed molecule, far too high. Short launches in RPBE start each run, seed its spins, and print the charges of r²SCAN+rVV10's orbitals, which they then hold still. Their energies and forces, of which VASP can warn, aren't used.", "search": "Paths were searched with the potential PET-MAD (PET-MAD-S 1.6, learned from r²SCAN without spin), with D3(BJ) added. From 1 choice of reacting atoms it relaxed 95 poses with the bonds half made, tried to climb from 1 of them to saddles, and drove the bonds from 10 other starts, and found 11 paths, repeats included. One of the lowest paths was then tried in DFT. Each saddle has a negative curvature in DFT, and was followed down on both sides. A lower path, or another reaction altogether, may exist.", "zero_point_terms": "They are harmonic, from the vibrations of 11 atoms at and around the reacting bonds, with all the others held. Each is for r²SCAN+rVV10's own states, and needn't suit a method whose value is between others. DFT's are from central differences of 0.03 Å, which soften the turning of an X–H, so that a free H₂'s or HF's reads up to about 200i cm⁻¹. "}, "known_errors": ["This sort of step missed our check against measurements. Against 6 measured barriers to the desorption of H₂ from Si, Ge and diamond, and of HCl and HBr from Ge, with zero-point terms added and the lowest of our mechanisms for each, r²SCAN+rVV10 was off by 0.33 eV on average (15% of their mean size), and too high in 4. On the same structures the error was 0.34 eV (15%) in HSE06-D3(BJ), 0.43 eV (19%) in rev-vdW-DF2, 0.49 eV (21%) in RPBE. Of 8 differences over 0.3 eV between those cases, r²SCAN+rVV10 had the right sign in 8, and was off by 0.63 eV (39%) on average. Most of the references rest on desorption peaks with an assumed prefactor, and are uncertain by about 15%. The largest misses, on diamond, are each for one mechanism. These checks, and any counts of repeated searches, are from calculations in our DFT code, another code. On our DFT code's structures for 81 cases, VASP's barriers and energies differed from that code's by a mean 0.016 eV in r²SCAN+rVV10 (1.4% of their mean size), by 0.009 eV or less in HSE06-D3(BJ) and RPBE (under 1%), and by 0.031 eV in rev-vdW-DF2 (3%). In the 38 quickest of 64 cases that were repeated whole, r²SCAN+rVV10's values differed by a median 0.013 eV (1%). But three of those searches ended with another path or site, and had values up to fourfold, or 1.5 eV, apart.", "In 94 random steps of this kind, a second search with two to four times the tries found a path more than 0.1 eV lower, or one with no barrier, in 6, where barriers averaged 1.0 eV. Six slower ones hadn't ended, and neither search can find a mechanism that wasn't among its routes.", "In our DFT code, a finer k-mesh moved barriers and reaction energies by under 0.01 eV on average (under 1%), and by 0.17 eV at most.", "Energies are electronic ones, extrapolated to no smearing, with no zero-point, thermal or entropy terms and no spin–orbit coupling. They hold for this slab and coverage, and the slab's size wasn't varied for this case."], "reacting_bonds": {"site_and_mechanism": "the two groups join and leave", "bonds_to_form": ["H159–H160"], "bonds_to_break": ["Si11–H159", "Si15–H160"]}, "outcome": "One saddle was found on the path.", "values": [{"quantity": "barrier", "definition": "The energy of the saddle less that of the surface before the step.", "eV": {"r²SCAN+rVV10": 2.38, "HSE06-D3(BJ)": 2.35, "rev-vdW-DF2": 2.12, "RPBE": 2.18}, "agreement": "The slab's 3 methods with dispersion span 0.26 eV, or 11% of r²SCAN+rVV10's value.", "zero_point_term_to_add_eV": {"r²SCAN+rVV10": -0.1}}, {"quantity": "reverse barrier", "definition": "The energy of the saddle less that of the path's end.", "eV": {"r²SCAN+rVV10": 0.04, "HSE06-D3(BJ)": 0.04, "rev-vdW-DF2": -0.08, "RPBE": 0.02}, "agreement": "The slab's 3 methods with dispersion disagree on the sign, and span 0.12 eV.", "zero_point_term_to_add_eV": {"r²SCAN+rVV10": 0.03}}, {"quantity": "largest rise", "definition": "Each method's own largest rise from one state to a later one, between the reactants and the products, among the states that it calculated. In r²SCAN+rVV10 it's from the surface before the step to the products apart.", "eV": {"r²SCAN+rVV10": 2.39, "HSE06-D3(BJ)": 2.4, "rev-vdW-DF2": 2.27, "RPBE": 2.18}, "agreement": "The slab's 3 methods with dispersion span 0.13 eV, or 5% of r²SCAN+rVV10's value.", "zero_point_term_to_add_eV": {"r²SCAN+rVV10": -0.16}}, {"quantity": "reaction energy", "definition": "The energy of the products apart less that of the surface before the step. It's negative where the step releases energy. The surface after is the lowest of 3 relaxed forms.", "eV": {"r²SCAN+rVV10": 2.39, "HSE06-D3(BJ)": 2.4, "rev-vdW-DF2": 2.27, "RPBE": 2.12}, "agreement": "The slab's 3 methods with dispersion agree on the sign, and span 0.13 eV, or 5% of r²SCAN+rVV10's value. RPBE, without dispersion, has the same sign as r²SCAN+rVV10.", "zero_point_term_to_add_eV": {"r²SCAN+rVV10": -0.16}}, {"quantity": "reaction energy before anything leaves", "definition": "The energy of the path's end less that of the surface before the step.", "eV": {"r²SCAN+rVV10": 2.34, "HSE06-D3(BJ)": 2.31, "rev-vdW-DF2": 2.2, "RPBE": 2.16}, "agreement": "The slab's 3 methods with dispersion agree on the sign, and span 0.14 eV, or 6% of r²SCAN+rVV10's value. RPBE, without dispersion, has the same sign as r²SCAN+rVV10.", "zero_point_term_to_add_eV": {"r²SCAN+rVV10": -0.13}}, {"quantity": "desorption energy of what leaves", "definition": "The energy of the products apart less that of the path's end. It includes the surface's relaxation afterwards, and no barrier to it was searched for.", "eV": {"r²SCAN+rVV10": 0.05, "HSE06-D3(BJ)": 0.09, "rev-vdW-DF2": 0.07, "RPBE": -0.04}, "agreement": "The slab's 3 methods with dispersion agree on the sign, and span 0.04 eV. RPBE, without dispersion, has the opposite sign to r²SCAN+rVV10.", "zero_point_term_to_add_eV": {"r²SCAN+rVV10": -0.03}}], "rate_constants": {"about": "log₁₀ of rates in s⁻¹ over one saddle at one site, by harmonic transition-state theory. Each takes its method's energies, and r²SCAN+rVV10's quantum vibrations of the atoms that the zero-point terms cover, with those under 50 cm⁻¹ raised to that. The spread is that of the methods with dispersion. It isn't the whole error, since tunnelling, other paths, anharmonic motion and the other atoms' entropy are left out. None is given where a barrier is too low for the theory, or from a molecule that the method binds by under 3kT. They haven't been checked against measurements, and aren't rates of growth or etching.", "tables": [{"of": "From the surface before the step over the saddle.", "rates": [{"celsius": 300, "log10_per_second": {"r²SCAN+rVV10": -6.2, "HSE06-D3(BJ)": -6.0, "rev-vdW-DF2": -3.9, "RPBE": -4.5}, "spread_in_decades": 2.3}, {"celsius": 400, "log10_per_second": {"r²SCAN+rVV10": -3.1, "HSE06-D3(BJ)": -2.9, "rev-vdW-DF2": -1.2, "RPBE": -1.6}, "spread_in_decades": 1.9}, {"celsius": 500, "log10_per_second": {"r²SCAN+rVV10": -0.8, "HSE06-D3(BJ)": -0.6, "rev-vdW-DF2": 0.9, "RPBE": 0.5}, "spread_in_decades": 1.7}]}]}, "notes": ["In rev-vdW-DF2 the atoms' moments differ much from r²SCAN+rVV10's in the saddle.", "In RPBE the atoms' moments differ much from r²SCAN+rVV10's in the saddle.", "HSE06-D3(BJ)'s exact exchange is on VASP's coarser grid (PRECFOCK = Fast). "], "states": {"about": "All of these are r²SCAN+rVV10's, unless a key names another method. An atom's number is its place in the cell, and a bonded neighbour is any atom within about 1.3 times the sum of the covalent radii, which at a saddle can be a mere contact. Energies count from the surface before the step, with any arriving gas far away. An imaginary wavenumber is from DFT's curvature along a direction that the optimiser's model gave, so its size is roughly a lower limit. Stiff vibrations are the harmonic ones above 1300 cm⁻¹, of the atoms around the reacting bonds alone. An atom's moment is that within its Voronoi cell. A slab's gap and edges are those of the whole thin slab at its k-points, surface states and underside included, so they aren't the material's own. Those points omit Γ, so they can overstate even the slab's gap, and serve only to compare states. Where a molecule has no bound empty level, its LUMO is a state of its box. The dipole is the whole cell's, and is positive where its positive end is on top. Bader's charges are left out where their basins were doubtful, and on a slab with covalent bonds between like atoms, where their signs can mislead. Hirshfeld's are on another scale, and are usually several times smaller. ", "in_order": [{"state": "the surface before the step", "is": "a minimum", "energy_eV": 0.0, "lengths_Å": {"H159–H160": 3.81, "Si11–H159": 1.49, "Si15–H160": 1.49}, "stiff_vibrations_per_cm": [2063, 2067, 2159, 2162], "bonded_neighbours_Å": {"Si11": "H159 1.49, Ge23 2.37, Ge27 2.38, Ge12 2.43", "Si15": "H160 1.49, Si31 2.33, Ge27 2.37, Ge16 2.43", "H159": "Si11 1.49", "H160": "Si15 1.49"}, "hirshfeld_charges_e": {"Si11": 0.08, "Si15": 0.08, "H159": -0.07, "H160": -0.07}, "gap_eV": {"r²SCAN+rVV10": 1.79, "HSE06-D3(BJ)": 2.19}, "band_edges_from_the_vacuum_eV": {"r²SCAN+rVV10": {"highest_filled": -4.96, "lowest_empty": -3.17}, "HSE06-D3(BJ)": {"highest_filled": -5.13, "lowest_empty": -2.95}}, "dipole_e_Å": 0.25}, {"state": "the path's start", "is": "a minimum", "energy_eV": 0.0, "lengths_Å": {"H159–H160": 3.79, "Si11–H159": 1.49, "Si15–H160": 1.49}}, {"state": "the saddle", "is": "a saddle", "energy_eV": 2.38, "lengths_Å": {"H159–H160": 0.78, "Si11–H159": 2.4, "Si15–H160": 2.41}, "angles_deg": {"Si11–H159–H160": 129, "Si15–H160–H159": 129}, "stiff_vibrations_per_cm": [2063, 2067, 3573], "bonded_neighbours_Å": {"Si11": "Ge27 2.36, Ge23 2.37, Ge12 2.44", "Si15": "Si31 2.33, Ge27 2.36, Ge16 2.43", "H159": "H160 0.78", "H160": "H159 0.78"}, "hirshfeld_charges_e": {"Si11": 0.04, "Si15": 0.04, "H159": -0.03, "H160": -0.03}, "moments_muB": {"cell": 0.0, "Si15": 0.42, "Si11": -0.41}, "gap_eV": {"r²SCAN+rVV10": 1.08, "HSE06-D3(BJ)": 1.41}, "dipole_e_Å": 0.21}, {"state": "the path's end", "is": "a minimum", "energy_eV": 2.34, "lengths_Å": {"H159–H160": 0.75, "Si11–H159": 3.38, "Si15–H160": 3.39}, "stiff_vibrations_per_cm": [2067, 2071, 4337], "bonded_neighbours_Å": {"Si11": "Ge23 2.37, Ge27 2.37, Ge12 2.44", "Si15": "Si31 2.32, Ge27 2.37, Ge16 2.43", "H159": "H160 0.75", "H160": "H159 0.75"}, "hirshfeld_charges_e": {"Si11": 0.03, "Si15": 0.03, "H159": -0.01, "H160": -0.01}, "moments_muB": {"cell": 0.0, "Si15": 0.61, "Si11": -0.6}, "gap_eV": {"r²SCAN+rVV10": 1.08, "HSE06-D3(BJ)": 1.39}, "dipole_e_Å": 0.21}, {"state": "the surface after the step", "is": "a minimum", "stiff_vibrations_per_cm": [2064, 2067], "bonded_neighbours_Å": {"Si11": "Ge23 2.37, Ge27 2.37, Ge12 2.43", "Si15": "Si31 2.32, Ge27 2.37, Ge16 2.43"}, "hirshfeld_charges_e": {"Si11": 0.02, "Si15": 0.02}, "moments_muB": {"cell": 0.0, "Si15": 0.65, "Si11": -0.64}, "gap_eV": {"r²SCAN+rVV10": 1.09, "HSE06-D3(BJ)": 1.4}, "band_edges_from_the_vacuum_eV": {"r²SCAN+rVV10": {"highest_filled": -4.96, "lowest_empty": -3.87}, "HSE06-D3(BJ)": {"highest_filled": -5.12, "lowest_empty": -3.72}}, "dipole_e_Å": 0.21}, {"state": "the leaving gas", "is": "a molecule of H₂", "lengths_Å": {"H159–H160": 0.74}, "stiff_vibrations_per_cm": [4375], "bonded_neighbours_Å": {"H159": "H160 0.74", "H160": "H159 0.74"}, "hirshfeld_charges_e": {"H159": 0.0, "H160": 0.0}, "homo_lumo_gap_eV": {"r²SCAN+rVV10": 10.86, "HSE06-D3(BJ)": 11.46}}]}, "structures": {"about": "Positions in Å of the reacting groups and the atoms that hold them, with the vacuum along +z. The slab is periodic in its plane, so two bonded atoms may be printed a cell apart. The minima and saddles are r²SCAN+rVV10's.", "the path's start": "Si11 8.40 7.74 15.47; Ge12 10.83 7.72 15.51; Si15 8.39 11.58 15.40; Ge16 10.82 11.57 15.44; Ge23 7.80 5.79 14.25; Ge27 7.82 9.63 14.16; Si31 7.83 13.45 14.12; H159 7.83 7.80 16.84; H160 7.81 11.58 16.77", "the saddle": "Si11 8.40 7.75 15.47; Ge12 10.83 7.72 15.50; Si15 8.38 11.55 15.37; Ge16 10.82 11.56 15.43; Ge23 7.79 5.79 14.27; Ge27 7.81 9.62 14.14; Si31 7.82 13.44 14.14; H159 7.98 9.30 17.25; H160 7.97 10.08 17.24", "the path's end": "Si11 8.40 7.72 15.48; Ge12 10.83 7.71 15.51; Si15 8.39 11.59 15.39; Ge16 10.82 11.57 15.44; Ge23 7.80 5.79 14.25; Ge27 7.80 9.63 14.20; Si31 7.82 13.45 14.12; H159 6.19 9.29 17.50; H160 6.20 10.03 17.45"}, "run_times": ["relaxations with the learned potential PET-MAD and D3(BJ) (160 atoms): 37 s on 8 vCPUs (AMD EPYC).", "search for the step's paths with the learned potential PET-MAD and D3(BJ) (160 atoms): 1,376 s on 16 vCPUs (Intel Xeon).", "r²SCAN+rVV10 relaxation in VASP, with the learned potential PET-MAD choosing the steps, 5 runs (158 to 160 atoms): 1,912 to 10,200 s each on 32 vCPUs (AMD EPYC, Intel Xeon).", "r²SCAN+rVV10 single point in VASP, after a rough start in RPBE, 8 runs (158 to 160 atoms): 809 to 12,318 s each on 32 vCPUs (AMD EPYC, Intel Xeon).", "r²SCAN+rVV10 search for saddles and their ends in VASP, with the learned potential PET-MAD choosing the steps (160 atoms): 23,763 s on 32 vCPUs (AMD EPYC).", "r²SCAN+rVV10 relaxation of a molecule in VASP, with the learned potential PET-MAD choosing the steps (2 atoms): 73 s on 8 vCPUs (Intel Xeon).", "r²SCAN+rVV10 single point of a molecule in VASP, after a rough start in RPBE (2 atoms): 101 s on 8 vCPUs (Intel Xeon).", "rev-vdW-DF2 single point of a molecule in VASP, after a rough start in RPBE (2 atoms): 42 s on 8 vCPUs (AMD EPYC).", "RPBE single point of a molecule in VASP, after a rough start in RPBE (2 atoms): 16 s on 8 vCPUs (AMD EPYC).", "HSE06-D3(BJ) single point of a molecule in VASP, after a rough start in RPBE (2 atoms): 37 s on 8 vCPUs (Intel Xeon).", "rev-vdW-DF2 single point in VASP, after a rough start in RPBE, 4 runs (158 to 160 atoms): 764 to 4,641 s each on 32 vCPUs (AMD EPYC).", "RPBE single point in VASP, after a rough start in RPBE, 4 runs (158 to 160 atoms): 961 to 3,058 s each on 32 vCPUs (AMD EPYC, Intel Xeon).", "HSE06-D3(BJ) single point in VASP, after a rough start in RPBE, 4 runs (158 to 160 atoms): 11,731 to 15,875 s each on 32 vCPUs (AMD EPYC, Intel Xeon).", "r²SCAN+rVV10 force constants by finite differences in VASP, 4 runs (158 to 160 atoms): 19,639 to 50,873 s each on 32 vCPUs (AMD EPYC).", "r²SCAN+rVV10 force constants by finite differences in VASP (2 atoms): 316 s on 8 vCPUs (AMD EPYC)."]}